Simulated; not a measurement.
{"formula": "CaCuO2", "space_group": "Cmmm", "property": "vacancy", "of": {"defect": "Ca vacancy", "charge": 0}, "method": {"name": "r²SCAN supercell, relaxed in a fixed cell", "program": "dft", "known_error": "In 25 pure metals the vacancy's energy was 0.3 eV from the measured one on average and up to 1.1 eV off, and five vacancies other than O's in compounds with a gap were 0.2 to 1.1 eV too low; no alloy or metallic compound was checked, and of magnetic compounds only two oxides, whose O vacancies were 0.3 and 0.9 eV too high."}, "notes": ["It is in an antiferromagnetic supercell of 128 atoms that repeats every 12.5 Å.", "In the compound the chemical potential of Ca is at most its element's, and wherever it is lower, the vacancy costs less by as much.", "Only the neutral defect was calculated, though in a crystal with a gap a charged one may cost less.", "The remaining notes are on the crystal's structure and ground state.", "The crystal's relaxation began in space group P2_12_12 with 16 atoms in the primitive cell, and ended within 0.03 Å of the higher symmetry of space group Cmmm.", "A real form can lie above another if it is made at high pressure or temperature. DFT can also misrank two forms, as r²SCAN puts rutile above anatase, and hcp Co above bcc.", "r²SCAN can choose the wrong magnetic order, or give one to a crystal that really has none."], "caution": "Some of these results are doubtful; see the notes after them.", "structure": {"cell": {"a": 5.408, "b": 11.029, "c": 3.143}, "sites": [["Ca", "4i", 0, 0.1357, 0], ["Cu", "4j", 0, 0.3775, 0.5], ["O", "4f", 0.25, 0.25, 0.5], ["O", "4h", 0.2461, 0, 0.5]], "relaxed_in": "r²SCAN", "starting_structure": "a calculated one from the Materials Project"}, "values": {"formation_energy_with_its_atom_put_in_its_element_eV": 6.13, "the_same_with_no_atom_moved_eV": 7.82, "element_as": "fcc Ca (space group Fm-3m)", "change_of_net_moment_muB": 0.0}, "ground_state": {"method": "r²SCAN", "program": "dft", "energy_above_hull_meV_per_atom": 57, "magnetic_order": "antiferromagnetic"}, "notes_on_the_results": {"notes": ["Another defect let the crystal relax to a form that is 9 meV per atom lower, so the crystal is unstable at 0 K, and these numbers are for the undistorted form.", "Relaxing moves the nearest atoms: 8 O by 0.13 Å outwards.", "The crystal's gap in r²SCAN is 0.87 eV, and the vacancy leaves 2.0 holes in the valence band or near it. Electrons or holes crowd the band of so small a cell, and an estimate of that, 0.09 eV, has been taken off the energy.", "Many real oxides, nitrides and halides trap a hole on one or two anions beside a cation's vacancy, and a functional without exact exchange tends to spread it. So such a vacancy's empty levels may lie much deeper in the gap, and nothing here shows that it is a shallow acceptor.", "A learned potential (PET-OMat) gave DFT its first guess, and found no other low minimum by pushing the atoms around this vacancy. From the undistorted crystal, DFT reached the same energy. Four further starting structures for DFT had a new bond between two of the vacancy's anions. Those gave no clearly lower form. Also relaxed: the same site from a starting structure with bonded anions, 0.01 eV higher (its largest move is Ca's 0.57 Å).", "The remaining notes are on the crystal's structure and ground state.", "Another structure of this formula, one from the Materials Project in space group P4/mmm, lies 49 meV per atom below the crystal.", "Without a U, the gap in r²SCAN of a compound with moments on an open d shell can be several times too narrow."]}, "run_times": {"this_property": ["The learned potential PET-OMat, relaxations of a supercell with a vacancy (127 atoms, 1 defect position): 60 s on 16 vCPUs (AMD EPYC).", "r²SCAN relaxation in a fixed cell, 7 runs (2×2×2 k-mesh, spin-polarised): from 3.5 min (127 atoms, 5 steps) to 7.6 min (127 atoms, 8 steps) on 16 vCPUs (AMD EPYC), summing to 37 min.", "r²SCAN single point, 16 runs (spin-polarised): from 22 s (32 atoms, 108 k-points) to 6.7 min (127 atoms, 3×3×3 k-mesh) on 16 vCPUs (AMD EPYC), summing to 48 min.", "r²SCAN single point (32 atoms, 32 k-points, spin-polarised): 31 s on 4 vCPUs (AMD EPYC).", "Together these used 23 vCPU-hours.", "Its runs, timed or not, include those on the perfect crystal, but not any shared ones behind its element's energy."]}}